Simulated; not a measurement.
{"formula": "CsLiPaS3", "space_group": "Cmcm", "property": "orbital make-up of the electronic states", "method": {"name": "r²SCAN+rVV10, with Löwdin's projections of the states", "program": "our DFT code", "known_error": "In our tests on 61 crystals, our DFT code and VASP agreed within 0.05 eV on a centre and 1 point on a share nine times in ten, but another choice of orbitals often changes a share by 10 to 60% of itself, and typically moves a centre by 0.1 eV, or by 0.3 for an early metal's d and 0.7 for a metal's p."}, "notes": ["Our DFT code projects the states on free atoms' orbitals, made orthogonal by Löwdin's method, and our own script averages over energy, so counts and shares are approximate.", "A shell's centre is the mean energy of the middle 80% of its filled states, over all its element's atoms, and its marks are the means around their 10% and 90% points. Its count includes its share of the bonds, so a formally empty shell has one too.", "Energies are from the valence-band top, and states are counted down to −12 eV, or −17 for Cs 5p, Pa 6d and S 3p. A shell may have gaps between its marks, so its centre is a mean and needn't be a level. Weight in a distant band can pull a mark far out, and the centre too.", "In reality the 5f states of Pa are much changed by spin–orbit coupling and by correlation, which are left out, so their figures are only a rough guide.", "The shares of the highest filled and the lowest empty state are means over any states that are degenerate with them. Those within 0.3 eV can differ, since a flatter band nearby can outweigh that state.", "The rest of the states lies in shells that aren't named, such as most elements' outer s, or in no orbital, as between the atoms. Most metals' empty p shells aren't projected on, so their neighbours' counts and shares take in part of that weight.", "The empty d shell of Cs isn't projected on, so the other atoms' shares take in part of that weight.", "The d shell of Pa is wide enough to take in part of the neighbours' states, so its weight in the filled states can be too high.", "These states are calculated without spin–orbit coupling, which would split Cs 5p.", "The remaining notes are on the crystal's structure and ground state.", "Few compounds of Pa have been made, so a missing competing phase is likelier than usual.", "A partly filled 5f shell has several states in r²SCAN, and a calculation can end in one that is up to 0.1 eV per atom above the lowest, with another gap and another ranking of the magnetic orders.", "r²SCAN puts the filled 5f levels of protactinium too high and the empty ones too low, so the real gap may be much wider than r²SCAN's.", "With spin–orbit coupling a gap in r²SCAN+rVV10 is usually too narrow, so it needn't be nearer the real one than the gap without.", "r²SCAN+rVV10 can choose the wrong magnetic order, or give one to a crystal that really has none."], "caution": "The crystal's structure or ground state is in some doubt; see the notes after the results.", "values": {"filled_shells": {"Cs 5p": {"electrons_per_atom": 6.0, "centre_eV": -9.31, "lower_mark_eV": -9.6, "upper_mark_eV": -9.1}, "Pa 6d": {"electrons_per_atom": 2.4, "centre_eV": null, "lower_mark_eV": null, "upper_mark_eV": -3.3}, "Pa 5f": {"electrons_per_atom": 1.8, "centre_eV": -1.27, "lower_mark_eV": -3.4, "upper_mark_eV": 0.0}, "S 3p": {"electrons_per_atom": 4.8, "centre_eV": -3.41, "lower_mark_eV": -4.5, "upper_mark_eV": -2.6}}, "shares_within_0.3_eV_of_the_valence_band_top_percent": {"Pa 5f": 98, "S 3p": 1, "the rest": 1}, "shares_within_0.3_eV_of_the_conduction_band_bottom_percent": {"Pa 5f": 78, "Pa 6d": 11, "S 3p": 4, "the rest": 7}, "shares_of_the_highest_filled_state_percent": {"Pa 5f": 99}, "shares_of_the_lowest_empty_state_percent": {"Pa 5f": 79, "Pa 6d": 12, "S 3p": 3, "the rest": 6}}, "structure": {"cell": {"a": 4.138, "b": 14.839, "c": 10.675}, "sites": [["Cs", "4c", 0, 0.2618, 0.25], ["Li", "4c", 0, 0.5406, 0.25], ["Pa", "4a", 0, 0, 0], ["S", "4c", 0, 0.9548, 0.25], ["S", "8f", 0, 0.3836, 0.5504]], "relaxed_in": "r²SCAN+rVV10", "starting_structure": "a calculated one from the Open Quantum Materials Database"}, "ground_state": {"method": "r²SCAN+rVV10", "program": "our DFT code", "energy_above_hull_meV_per_atom": 0, "magnetic_order": "antiferromagnetic", "kind_of_order_is_decided_in_this_method": false}, "notes_on_the_results": {"notes": ["Part of Pa 6d lies far down, among the s bands, which pull its lower mark down to −13.3 eV, and can pull its centre too, which comes out at −5.50 eV, so neither is given as a value.", "The highest energy at which Cs 5p holds most of the states is −9.01 eV, and the next band begins 3.85 eV above that.", "The remaining notes are on the crystal's structure and ground state.", "The ground state's moments on protactinium are the spins alone, without the orbital moments that spin–orbit coupling brings. The real moments on protactinium, and their order, may be quite different, or they may vanish.", "The magnetic order is undecided, since the states that were compared may fill their orbitals differently."]}, "run_times": {"this_property": ["Our DFT code, r²SCAN+rVV10 single point with density of states (24 atoms, 48 k-points, 336-point k-mesh for the density of states, spin-polarised): 3.1 min on 16 vCPUs (Intel Xeon)."]}}